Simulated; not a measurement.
{"formula": "PdHg", "space_group": "P2_13", "property": "optical response and colour of a metal", "method": {"name": "r²SCAN", "program": "dft", "known_error": "In our tests on 21 metals, its reflectance near 633 nm missed the measured one by 4 percentage points in the median, but by 19 to 28 in copper, TiN and AuAl₂, and in an earlier test by 38 in VN."}, "notes": ["The spectrum is that of independent particles, without local fields or spin–orbit coupling. The free electrons' damping isn't calculated, but taken as 0.1 eV. The transitions between bands are smeared by 0.1 eV, and their lifetimes, which would smooth peaks and dips, are left out.", "A reflectance is a flat surface's at normal incidence, and the colour is that of its mirror reflection in daylight. They and ε are means over polarisations. The film is free-standing and has that mean ε, and the sunlight is AM1.5G. The sphere is far smaller than the wavelength, and a value for a range is a mean over photon energy.", "The lowest plasmon is taken as the first energy at which ε₁ rises through zero with an ε₂ under 2, or under 5 if that zero is sharp.", "The remaining notes are on the crystal's structure and ground state.", "A real form can lie above another if it is made at high pressure or temperature. DFT can also misrank two forms, as r²SCAN puts rutile above anatase, and hcp Co above bcc."], "caution": "The crystal's structure or ground state is in some doubt; see the notes after the results.", "values": {"unscreened_plasma_energy_of_free_electrons_eV": 5.19, "lowest_plasmon_eV": null, "interband_onset_eV": null, "reflectance_percent": {"450 nm": 47, "550 nm": 51, "633 nm": 59, "650 nm": 61}, "permittivity_at_633_nm": {"ε1": -6.4, "ε2": 11}, "interband_ε2": {"0.5 eV": 128, "0.75 eV": 63, "1 eV": 30, "1.25 eV": 15, "1.5 eV": 14, "2 eV": 10, "3 eV": 8.9, "5 eV": 5.6}, "plasmonic_quality_−ε1/ε2_at_633_nm": 0.6, "colour_CIELAB": {"L*": 77, "a*": 3, "b*": 6, "C*": 6}, "sunlight_absorbed_by_an_opaque_piece_percent": 34, "daylight_through_a_10_nm_film_percent": 37, "absorption_of_a_small_sphere_in_water_um2_per_um3": {"400 to 700 nm": 25, "700 to 1350 nm": 5.0}, "mean_interband_ε2_from_800_to_2500_nm": 47}, "structure": {"cell": {"a": 5.252}, "sites": [["Pd", "4a", 0.3474, 0.3474, 0.3474], ["Hg", "4a", 0.6566, 0.6566, 0.6566]], "relaxed_in": "r²SCAN", "starting_structure": "a calculated one from the Materials Project"}, "ground_state": {"method": "r²SCAN", "program": "dft", "energy_above_hull_meV_per_atom": 74, "magnetic_order": "none"}, "notes_on_the_results": {"notes": ["The mean ε₁ first rises through zero at 6.53 eV, but with an ε₂ of 3.3 that is too damped to count as a plasmon. With such a loss a zero counts only if its width is under a fifth of its energy, and this one's width is 2.67 eV. The mean ε has no plasmon up to 24 eV.", "Up to 8 eV, the mean ε₂ of the transitions between bands has a local peak of 148 at 0.6 eV. It is already over 1 at 0.3 eV, the lowest energy that is looked at, so no onset is given.", "The absorption of a small sphere of it in water has no strong, clear peak between 0.5 and 5 eV, but rises to 87 μm² per μm³ by 5 eV. The sphere's plasmon needs ε₁ near −3.5 and a small ε₂.", "The remaining notes are on the crystal's structure and ground state.", "The crystal lies 74 meV per atom above another structure of this formula, a measured one (COD 9004221) in space group P4/mmm."]}, "run_times": {"this_property": ["r²SCAN single point with independent-particle optics (8 atoms, 432 k-points, 143 bands, k·p interpolation between the k-points): 72 s on 4 vCPUs (AMD EPYC)."]}}